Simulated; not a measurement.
{"formula": "Sb2O2S", "space_group": "P2_1/m", "property": "relaxed structure and formation energy", "method": {"name": "r²SCAN+rVV10", "program": "our DFT code", "known_error": "On crystals of molecules or chains in our tests, it missed measured formation enthalpies by 0.07 eV per atom and volumes by 3% on average. Its competing phases and elements may have used any of our builds. Put on one zero, their energies agreed within 0.13 meV per atom in nine of ten, but about one magnetic run in fifty ended in another state."}, "notes": ["A learned potential took the relaxation's first steps, and DFT finished it. No distortion of lower symmetry was looked for, except any that an order of spins or orbitals brings, so the crystal may be unstable against one.", "The values with spin–orbit coupling rest on a further run, with no atom moved. All the others leave it out. In our tests on six compounds, our DFT code and VASP differed by 0.01 eV per atom on average in the coupling's effect on the formation energy.", "The hull is built from a list of measured and predicted phases of these elements, in the same method. Most of those were relaxed by a learned potential and then loosely by DFT, which in a few left the potential's cell as it was.", "A label such as Sb1 counts that element's sites, in the structure's order.", "The formation energy is relative to rhombohedral Sb, O₂ molecules and orthorhombic S₈.", "The gap in r²SCAN+rVV10 is typically 20 to 30% too narrow, by our tests."], "values": {"formation_energy_eV_per_atom": -0.957, "energy_above_hull_meV_per_atom": 117, "cohesive_energy_eV_per_atom": 3.83, "band_gap_eV": 2.4, "gap_is_direct": false, "least_direct_gap_eV": 2.48, "density_g_per_cm3": 4.82, "volume_Å3_per_atom": 21.17, "magnetic_order": "none", "formation_energy_with_spin_orbit_eV_per_atom": -0.945, "band_gap_with_spin_orbit_eV": 2.38, "least_direct_gap_with_spin_orbit_eV": 2.46, "dimensions_of_bonding": 1, "is_polar": false, "nearest_neighbours_Å": {"Sb–O": 1.99, "Sb–S": 2.44}, "neighbours": {"Sb1": "1 O at 2.02 Å and 2 S at 2.44 Å [SbOS₂ trigonal pyramid]", "Sb2": "5 O (1 at 1.99, 2 at 2.21 and 2 at 2.29 Å)", "O1": "3 Sb (1 at 1.99 and 2 at 2.29 Å)", "O2": "3 Sb (1 at 2.02 and 2 at 2.21 Å)", "S": "2 Sb at 2.44 Å (91° apart)"}, "shortest_distances_of_other_pairs_Å": {"Sb–Sb": 3.37}, "lowest_mixture_of_other_formulas": [{"formula": "Sb2O3", "space_group": "Pccn", "share_of_atoms": 0.5, "formation_energy_eV_per_atom": -1.449, "structure_is_from": "the Materials Project"}, {"formula": "Sb2OS2", "space_group": "P-1", "share_of_atoms": 0.5, "formation_energy_eV_per_atom": -0.7, "structure_is_from": "the Materials Project"}], "energy_above_that_mixture_meV_per_atom": 117}, "structure": {"cell": {"a": 5.686, "b": 3.469, "c": 10.946, "beta": 101.26}, "sites": [["Sb", "2e", 0.0136, 0.25, 0.3105], ["Sb", "2e", 0.7531, 0.25, 0.9357], ["O", "2e", 0.1034, 0.25, 0.9349], ["O", "2e", 0.2408, 0.25, 0.1894], ["S", "2e", 0.7515, 0.25, 0.565]], "relaxed_in": "r²SCAN+rVV10", "before_relaxation": {"source": "a calculated one from the Alexandria database", "space_group": "P2_1/m", "cell": {"a": 6.291, "b": 3.491, "c": 11.178, "beta": 93.11}, "sites": [["Sb", "2e", 0.0348, 0.25, 0.3164], ["Sb", "2e", 0.7798, 0.25, 0.9545], ["O", "2e", 0.0962, 0.25, 0.9288], ["O", "2e", 0.2231, 0.25, 0.173], ["S", "2e", 0.7536, 0.25, 0.577]]}}, "notes_on_the_results": {"notes": ["Through its 1 O and 2 S, Sb1 shares corners with 4 Sb (Sb–S/O–Sb 91 to 120°). Through its 5 O, Sb2 shares edges with 4 Sb, and corners with 2 Sb (Sb–O–Sb 120°).", "The strongest bonds, judged by their lengths, form chains, and the shortest contact between those is Sb–S at 3.41 Å.", "Another structure of this formula, one built by analogy with a form of Bi₂O₂S, in space group Pnnm, whose strongest bonds, judged by their lengths, form a three-dimensional network, lies 28 meV per atom below the crystal. That structure has a formation energy of −0.985 eV per atom and 17.0 Å³ per atom, and is listed with 10 atoms in its primitive cell. On its own mesh of k-points, that structure's gap is 0.8 eV in r²SCAN+rVV10 (a full calculation, which looks between those k-points, may find it up to 1 eV narrower, or closed).", "The Sb₂O₃ in the mixture lies 4 meV per atom below its usual form, which is in space group Fd-3m (COD 9007609).", "No moments survive from a start with parallel spins.", "The band gap is indirect, from Γ to a point near k = (0.01, 0.39, 0.48). The least direct gap lies at a point near k = (0.29, 0, −0.04). Here k is in the reciprocal axes of the conventional cell."]}, "run_times": {"relaxation_and_ground_state": ["The learned potential PET-MAD, first guess at the structure, which DFT may not use (10 atoms): 13 s on 4 vCPUs (AMD EPYC).", "Our DFT code, r²SCAN+rVV10 single point, 2 runs (10 atoms): 6 s (36 k-points) and 15 s (40 k-points, spin-polarised) on 4 vCPUs (AMD EPYC).", "Our DFT code, r²SCAN+rVV10 relaxation, 3 runs (10 atoms): from 9 s (48 k-points, 5 steps) to 13 s (40 k-points, 12 steps) on 16 vCPUs (AMD EPYC), summing to 31 s.", "Our DFT code, r²SCAN+rVV10 single point with band energies (10 atoms, 48 k-points, bands at 113 k-points): 8 s on 16 vCPUs (AMD EPYC).", "Our DFT code, r²SCAN+rVV10 single point with band energies, 2 runs (10 atoms, 48 k-points): 10 s (bands at 15 k-points) and 13 s (bands at 32 k-points) on 4 vCPUs (AMD EPYC).", "Our DFT code, r²SCAN+rVV10+SOC single point with band energies (10 atoms, 36 k-points, bands at 16 k-points): 8 s on 16 vCPUs (AMD EPYC).", "Together these used 16 vCPU-minutes."]}}